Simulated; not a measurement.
{"formula": "Cs", "space_group": "Fm-3m", "property": "the elastic constants, and the bulk, shear and Young's moduli, in a hybrid", "method": {"name": "small strains in a hybrid, starting from the crystal as relaxed in PBE0", "program": "dft", "run_in": "PBE0", "as_run": ["There are no reliable elastic constants in PBE0. The stiffness against some strain depends too strongly on the k-mesh. With 512 k-points on the coarse mesh in place of 343, some strain costs next to nothing, or lowers the energy."], "in_general": "The crystal is strained slightly along each independent direction, in the hybrid that relaxed it and its own magnetic order. Each cell's atoms are relaxed on a coarse k-mesh, and r²SCAN's change of stress on a fine one corrects for that, except in a magnetic or correlated insulator, or where a strain nearly closes r²SCAN's gap. The moduli are Hill's means at 0 K. The DFT code relaxes the crystal and each strained cell's atoms, and gives the stresses. Our own scripts combine them and fit the constants.", "caveats": ["Those differ slightly, which adds to the error of any difference between the runs, and can by itself fail a check."]}, "caution": "Some of these results are doubtful; see the notes after them.", "structure": {"cell": {"a": 7.872}, "sites": [["Cs", "4a", 0, 0, 0]], "relaxed_in": "PBE0", "starting_structure": "a calculated one from the Materials Project"}, "values": {"bulk_modulus_in_GPa": null, "shear_modulus_in_GPa": null, "Young's_modulus_in_GPa": null}, "notes_on_the_results": {"notes": ["There are no reliable elastic constants in PBE0. The stiffness against some strain depends too strongly on the k-mesh. With 512 k-points on the coarse mesh in place of 343, some strain costs next to nothing, or lowers the energy.", "A linear fit to the stresses all the same gives, in GPa, C₁₁ = 2.7, C₁₂ = 1.6, C₄₄ = 1.7 (atoms relaxed under strains of about 2%). Hill's mean of those gives a bulk modulus of 2.0 GPa and a shear modulus of 1.1 GPa. These numbers may be far off, and don't count as results."]}, "run_times": {"this_calculation": ["r²SCAN relaxation in a fixed cell for the elastic constants (1 atom, 15×15×15 k-mesh, 1 step): 6 s on 4 vCPUs (AMD EPYC).", "r²SCAN relaxation in a fixed cell for the elastic constants, 2 runs (1 atom, 15×15×15 k-mesh, 1 step): 5 s each on 16 vCPUs (AMD EPYC).", "PBE0 relaxation in a fixed cell for the elastic constants, 2 runs (1 atom, 7×7×7 k-mesh, 1 step): 33 to 44 s each on 16 vCPUs (AMD EPYC).", "r²SCAN single point for the elastic constants, 4 runs (1 atom): from 3 s (7×7×7 k-mesh) to 4 s (8×8×8 k-mesh) on 4 vCPUs (AMD EPYC), summing to 15 s.", "r²SCAN single point for the elastic constants, 2 runs (1 atom, 15×15×15 k-mesh): 7 s each on 4 vCPUs (AMD EPYC).", "PBE0 single point for the elastic constants, 2 runs (1 atom, 8×8×8 k-mesh): 33 to 49 s each on 16 vCPUs (AMD EPYC).", "Together these used 47 vCPU-minutes."]}}